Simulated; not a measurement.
{"formula": "K3VO2S2", "space_group": "P2_1/c", "property": "elastic stiffness", "method": {"name": "r²SCAN, from the stresses under strains of about 1% with the atoms relaxed, at 0 K", "program": "dft", "known_error": "In our tests of r²SCAN on semiconductors and insulators without moments, the bulk modulus was typically 6% from the measured one (167 crystals), and the shear modulus 4%, mostly too high (57)."}, "notes": ["The constants are the independent ones, in Voigt's notation, with x along a and y in the plane of a and b.", "The first three moduli are a polycrystal's, as Hill's means of Reuss's and Voigt's bounds, and they give the sound speeds and the Debye temperature. The hydrostatic bulk modulus is a single crystal's, in the limit of zero pressure. The minimum conductivity is Cahill's estimate of what vibrations alone would carry in the same solid fully disordered, at high temperature, and isn't the crystal's.", "An elastically stable crystal can still have unstable vibrations.", "The remaining notes are on the crystal's structure and ground state.", "In a chromate or an alkali metal's vanadate, the gap in r²SCAN can be too wide, as four were by 15 to 23% in our tests."], "values": {"bulk_modulus_GPa": 22.3, "shear_modulus_GPa": 11.9, "young_modulus_GPa": 30.2, "poisson_ratio": 0.27, "elastically_stable": true, "elastic_constants_GPa": {"C11": 34.2, "C12": 14.7, "C13": 10.6, "C22": 52.1, "C23": 14.4, "C33": 41.1, "C44": 9.7, "C55": 9.5, "C66": 13.4, "C15": 0.2, "C25": 2.3, "C35": 3.7, "C46": 2.8}, "density_g_per_cm3": 2.31, "hydrostatic_bulk_modulus_GPa": 21.7, "bulk_modulus_bounds_GPa": [21.7, 23.0], "shear_modulus_bounds_GPa": [11.4, 12.4], "universal_anisotropy_index": 0.5, "bulk_over_shear_modulus": 1.88, "young_moduli_along_x_y_z_GPa": [28.8, 43.0, 34.6], "linear_compressibilities_along_x_y_z_per_TPa": [20.1, 9.31, 16.7], "longitudinal_sound_speed_km_per_s": 4.07, "transverse_sound_speed_km_per_s": 2.27, "mean_sound_speed_km_per_s": 2.52, "debye_temperature_K": 261, "minimum_lattice_thermal_conductivity_W_per_m_K": 0.58}, "structure": {"cell": {"a": 10.552, "b": 7.33, "c": 11.571, "beta": 121.72}, "sites": [["K", "4e", 0.017, 0.1358, 0.3429], ["K", "4e", 0.2698, 0.2188, 0.2105], ["K", "4e", 0.4381, 0.7392, 0.3814], ["V", "4e", 0.1917, 0.7014, 0.5267], ["O", "4e", 0.0237, 0.7167, 0.9137], ["O", "4e", 0.1941, 0.6338, 0.6647], ["S", "4e", 0.2496, 0.0329, 0.9419], ["S", "4e", 0.3575, 0.5757, 0.0877]], "relaxed_in": "r²SCAN", "starting_structure": "a calculated one from the Materials Project"}, "ground_state": {"method": "r²SCAN", "program": "dft", "energy_above_hull_meV_per_atom": 0, "magnetic_order": "none"}, "run_times": {"this_property": ["r²SCAN relaxation in a fixed cell for the elastic constants, 9 runs (32 atoms, 24 k-points): from 9 s (3 steps) to 54 s (5 steps) on 16 vCPUs, summing to 4.5 min."]}}